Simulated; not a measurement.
{"formula": "NaAlO2", "space_group": "Pna2_1", "property": "relaxed structure and formation energy", "method": {"name": "r²SCAN", "program": "dft", "known_error": "On oxides and halides in our tests, it missed measured formation enthalpies by 0.07 eV per atom and volumes by 1% on average. Its competing phases and elements may have used any of our builds. Put on one zero, their energies agreed within 0.13 meV per atom in nine of ten, but about one magnetic run in fifty ended in another state."}, "notes": ["A learned potential took the relaxation's first steps, and DFT finished it. No distortion of lower symmetry was looked for, except any that an order of spins or orbitals brings, so the crystal may be unstable against one.", "The hull is built from a list of measured and predicted phases of these elements, in the same method. Most of those were relaxed by a learned potential and then loosely by DFT, which in a few left the potential's cell as it was.", "A label such as O1 counts that element's sites, in the structure's order.", "The formation energy is relative to bcc Na, fcc Al and O₂ molecules.", "The gap in r²SCAN is typically 20 to 30% too narrow, by our tests."], "values": {"formation_energy_eV_per_atom": -2.814, "energy_above_hull_meV_per_atom": 0, "cohesive_energy_eV_per_atom": 5.4, "band_gap_eV": 4.63, "gap_is_direct": false, "least_direct_gap_eV": 4.68, "density_g_per_cm3": 2.77, "volume_Å3_per_atom": 12.27, "magnetic_order": "none", "dimensions_of_bonding": 3, "is_polar": true, "nearest_neighbours_Å": {"Al–O": 1.76, "Na–O": 2.3}, "neighbours": {"Na": "5 O (4 at 2.30 to 2.36 and 1 at 2.92 Å) [2 more O at 3.34 to 3.40 Å]", "Al": "4 O (2 at 1.76 and 2 at 1.77 Å) [AlO₄ tetrahedron]", "O1": "2 Al at 1.76 Å (132° apart) and 2 Na at 2.30 and 2.31 Å", "O2": "2 Al at 1.77 Å (130° apart) and 3 Na (1 at 2.33, 1 at 2.36 and 1 at 2.92 Å)"}, "shortest_distances_of_other_pairs_Å": {"Na–Al": 3.15, "Na–Na": 3.2, "Al–Al": 3.21}, "lowest_mixture_of_other_formulas": [{"formula": "Na7Al3O8", "space_group": "P-1", "share_of_atoms": 0.608, "formation_energy_eV_per_atom": -2.373, "structure_is_from": "the Materials Project"}, {"formula": "NaAl11O17", "space_group": "P6_3/mmc", "share_of_atoms": 0.392, "formation_energy_eV_per_atom": -3.226, "structure_is_from": "the Materials Project"}], "energy_above_that_mixture_meV_per_atom": -107}, "measured": ["Measured: density 2.693 g/cm³ (β).", "Measured: density 2.74 g/cm³ (β).", "Measured: formation enthalpy -1133 kJ/mol, or -2.936 eV/atom (298 K).", "Measured: formation enthalpy -1133 kJ/mol (298 K).", "Measured: formation enthalpy -2.9468 eV/atom (298 K)."], "structure": {"cell": {"a": 5.388, "b": 7.007, "c": 5.202}, "sites": [["Na", "4a", 0.0674, 0.1227, 0], ["Al", "4a", 0.0621, 0.6259, 0.0174], ["O", "4a", 0.0333, 0.5785, 0.3487], ["O", "4a", 0.1229, 0.1728, 0.4454]], "relaxed_in": "r²SCAN", "before_relaxation": {"source": "a calculated one from the Materials Project", "space_group": "Pna2_1", "cell": {"a": 5.39, "b": 6.975, "c": 5.198}, "sites": [["Na", "4a", 0.0691, 0.1223, 0], ["Al", "4a", 0.0624, 0.6258, 0.0156], ["O", "4a", 0.0337, 0.5792, 0.3472], ["O", "4a", 0.1229, 0.1724, 0.4429]]}}, "notes_on_the_results": {"notes": ["Through its 5 O, Na shares edges with 2 Na and 2 Al, and corners with 4 Na (Na–O–Na 89 to 160°) and 6 Al. Through its 4 O, Al shares edges with 2 Na, and corners with 6 Na and 4 Al (Al–O–Al 130 to 132°).", "Another structure of this formula, a measured one (COD 4344913) in space group R-3m, lies 28 meV per atom above the crystal.", "The relaxed crystal is itself among the listed phases, one from the Materials Project, and the Materials Project or the COD lists a sample in its space group.", "No moments survive from a start with parallel spins.", "The band gap is indirect, from the zone-boundary point k = (0, 0.5, 0.5) to Γ. The least direct gap lies at Γ. Here k is in the reciprocal axes of the conventional cell."]}, "run_times": {"relaxation_and_ground_state": ["r²SCAN single point, 2 runs (16 atoms): 10 s (54 k-points, spin-polarised) and 12 s (200 k-points) on 4 vCPUs (AMD EPYC 9R45).", "r²SCAN relaxation (16 atoms, 54 k-points, 4 steps): 8 s on 4 vCPUs (AMD EPYC 9R45).", "r²SCAN single point with band energies, 2 runs (16 atoms, 54 k-points): 10 s (bands at 16 k-points) and 22 s (bands at 81 k-points) on 4 vCPUs (Intel Xeon 6975P-C).", "Together these used 4.1 vCPU-minutes."]}}